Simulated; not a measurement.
{"formula": "CoIr2Al3", "space_group": "P4/mmm", "property": "magnetic ground state among collinear orders", "method": {"name": "r²SCAN", "program": "dft", "known_error": "On metals of V to Ni other than oxides and halides in our tests, it told rightly whether a magnet has a net moment or is an antiferromagnet in 82 of 96, made strong magnets' net moments 14% too large on average, and gave moments to 13 of 22 that have no magnetic order. Its competing phases and elements may have used any of our builds. Put on one zero, their energies agreed within 0.13 meV per atom in nine of ten, but about one magnetic run in fifty ended in another state."}, "notes": ["The moments are spins alone, and a site's is that within a sphere whose radius is about 0.4 of its atom's shortest bond.", "The values with spin–orbit coupling rest on a further run, with no atom moved and the spins started along c. All the others leave it out.", "r²SCAN puts the magnetic metals Cr, Fe and Co too low in energy beside many of their compounds, so one that has been made can seem unstable, most of all where that element is among its competing phases.", "Plain r²SCAN's moments in the antiferromagnetic metals that we tested were about right where the measured ones are large, but 1 to 2 μB too high where those are about 2 μB or less. Plain r²SCAN also gives moments, small or large, to many metals that have no magnetic order."], "caution": "Some of these results are doubtful; see the notes after them.", "structure": {"cell": {"a": 2.954, "c": 8.781}, "sites": [["Co", "1a", 0, 0, 0], ["Ir", "2g", 0, 0, 0.3275], ["Al", "1d", 0.5, 0.5, 0.5], ["Al", "2h", 0.5, 0.5, 0.1529]], "relaxed_in": "r²SCAN", "starting_structure": "a calculated one from the Open Quantum Materials Database"}, "values": {"magnetic_order": "antiferromagnetic", "kind_of_order_is_decided_in_this_method": false, "net_moment_μB_per_formula_unit": 0.0, "site_moments_μB": {"Co": [0.74, -0.74], "Ir": [0.04, -0.04]}, "with_spin_orbit": {"sizes_of_spin_moments_μB": {"Co": 0.71}}, "without_it_on_the_same_k_points": {"sizes_of_spin_moments_μB": {"Co": 0.7}}, "list_of_orders": [{"order": "the ground state's order (spins opposed in none of the Co–Co pairs at 2.95 Å and half at 8.78 Å)", "energy_meV_per_magnetic_atom": -2.0}, {"order": "spins opposed in none of the Co–Co pairs at 2.95 Å and all at 8.78 Å", "energy_meV_per_magnetic_atom": -1.1}, {"order": "parallel spins", "energy_meV_per_magnetic_atom": 0}, {"order": "spins opposed in 1/4 of the Co–Co pairs at 2.95 Å and all at 8.78 Å", "energy_meV_per_magnetic_atom": 35}, {"order": "spins opposed in all of the Co–Co pairs at 2.95 Å and none at 8.78 Å (0.4 μB on Co)", "energy_meV_per_magnetic_atom": 84}]}, "ground_state": {"method": "r²SCAN", "program": "dft", "energy_above_hull_meV_per_atom": 8}, "notes_on_the_results": {"notes": ["By their coarse meshes of k-points, the list's energies can be several meV off.", "The magnetic order is undecided, since the lowest states are too close to rank with confidence. One of them has a net moment of 0.4 μB per formula unit, and the values are for another. Spins are parallel out to 8.35 Å, and opposed in half of the Co–Co pairs at 8.78 Å and in none at 8.86 Å. The spins form (001) layers 8.8 Å apart, two up and two down.", "This is the lowest state found from 11 collinear starts. The list's distances and energies, per Co, are from rougher runs with fewer k-points, on the structure relaxed from parallel spins. With the full k-points, and relaxed only where that promised a gain, this state lies 2.0 meV per Co below parallel spins. Relaxing this order promised next to no gain, so its structure is the one to which the parallel start relaxed. The list leaves out further states, from +39 up."]}}